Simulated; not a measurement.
{"formula": "Nb5VSb2", "space_group": "P-4m2", "property": "Bader charges", "method": {"name": "r²SCAN, with Bader's analysis of the density", "program": "our DFT code", "known_error": "In our tests on over 100 crystals, our DFT code's and VASP's mean charges of an element differed by 0.01 e in the median, and by about 0.3 e at most, in perchlorates, where our DFT code's match a calculation with all the electrons."}, "notes": ["Sites are numbered by element in the order of the structure's list, and are given only where an element's atoms differ by 0.05 e or more.", "A Bader charge is not an oxidation state: in a salt it's usually smaller, and in an alloy it also counts how the atoms share the space.", "Our own script averages the atoms' charges, and gives any maximum of the density on a bond between two like atoms of a non-metal or metalloid to those atoms.", "Electrons between the atoms, as in an electride, count as an atom's unless the density has a maximum there.", "The values leave out spin–orbit coupling."], "values": {"mean_charges_e": {"Nb": 0.36, "V": 0.52, "Sb": -1.16}, "charges_of_unlike_sites_e": {"Nb1": 0.29, "Nb2": 0.38}, "mean_basin_volumes_Å3": {"Nb": 16.7, "V": 13.1, "Sb": 23.2}}, "structure": {"cell": {"a": 5.242, "c": 5.204}, "sites": [["Nb", "1a", 0, 0, 0], ["Nb", "4k", 0.2501, 0.5, 0.2475], ["V", "1d", 0, 0, 0.5], ["Sb", "2g", 0, 0.5, 0.7433]], "relaxed_in": "r²SCAN", "starting_structure": "a calculated one from the Open Quantum Materials Database"}, "ground_state": {"method": "r²SCAN", "program": "our DFT code", "energy_above_hull_meV_per_atom": 31, "magnetic_order": "none"}, "run_times": {"this_property": ["Our DFT code, r²SCAN single point with Bader charges (8 atoms, 588 k-points): 41 s on 4 vCPUs (AMD EPYC)."]}}